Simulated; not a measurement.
{"formula": "TiCrRuGa", "space_group": "F-43m", "property": "magnetocrystalline anisotropy and orbital moments", "method": {"name": "r²SCAN with spin–orbit coupling, by second variation with a local stand-in for r²SCAN's exchange–correlation kernel in the spins' response", "program": "dft", "known_error": "We haven't tested its orbital moments against measurements."}, "notes": ["Orbital moments are means over a site's atoms, within atomic spheres, in second variation, and positive where parallel to the atom's spin.", "The finest k-mesh has 729 points, with 44 empty bands and a smearing of 0.1 eV.", "The remaining notes are on the crystal's structure and ground state.", "r²SCAN can give a metal moments that are too large, or that the real one lacks, and can choose the wrong order."], "structure": {"cell": {"a": 6.089}, "sites": [["Ti", "4a", 0, 0, 0], ["Cr", "4c", 0.25, 0.25, 0.25], ["Ru", "4d", 0.75, 0.75, 0.75], ["Ga", "4b", 0.5, 0.5, 0.5]], "relaxed_in": "r²SCAN", "starting_structure": "a calculated one from the Open Quantum Materials Database"}, "values": {"anisotropy_constant_MJ_per_m3": null, "spin_magnetisation_T": 0.62, "orbital_moments_μB": {"spins along a": {"Ti": -0.01, "Ru": -0.002}}}, "ground_state": {"method": "r²SCAN", "program": "dft", "energy_above_hull_meV_per_atom": 0, "magnetic_order": "ferromagnetic"}, "notes_on_the_results": {"notes": ["Spin–orbit coupling is added to the collinear state by second variation. In r²SCAN the spin moments within atomic spheres are Ti −0.24, Cr 3.02, Ru 0.09, Ga −0.05 μB.", "The crystal and its order are cubic, so to second order in the coupling no direction is favoured. The fourth-order constant that is left isn't calculated. In a metal it is usually some hundredths of a MJ/m³, but can be much more where an atom has a large orbital moment."]}, "run_times": {"this_property": ["r²SCAN single point with force-theorem magnetic anisotropy (4 atoms, 9×9×9 k-mesh, spin-polarised): 23 s on 4 vCPUs (AMD EPYC)."]}}